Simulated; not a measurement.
{"formula": "Hf2PTe2", "space_group": "R-3m", "property": "electron–phonon coupling and superconductivity", "method": {"name": "Harmonic phonons and their coupling to the electrons by linear response in r²SCAN, without spin–orbit coupling, and then the isotropic Eliashberg equations, with an assumed μ* of 0.13, the conventional value (arXiv:cond-mat/9604124), which we take at the phonons' root mean square energy", "program": "dft", "known_error": "In our tests on 39 superconductors it gave 0.3 to 5.5 times the measured transition temperature, and typically 1.3 times, on 20 its λ was typically 1.5 times the value inferred from experiment, and a few metals that hardly superconduct, or don't, got transitions of up to 12 K."}, "notes": ["The mesh of phonons stands for a supercell 13 Å wide. The electrons' smearing of 0.4 eV, with which the phonons were calculated, can hide a weak charge-density wave. For the sums over the Fermi surface, the phonons and their coupling were interpolated onto a much denser mesh.", "A transition temperature of zero means that none was found down to 0.1 K.", "Our own script gets the gap at 0 K, which is Δ and not 2Δ, from the isotropic transition by Mitrović's fit, the coherence length from that gap, and the penetration depth from λ and the plasma energy, as means over directions for a crystal without defects."], "caution": "Some of these results are doubtful; see the notes after them.", "values": {"electron_phonon_coupling_lambda": 0.38, "lambda_by_the_element_that_moves": {"Hf": 0.19, "P": 0.05, "Te": 0.14}, "three_lowest_branches_share_of_lambda_percent": 38, "most_strongly_coupled_share_of_the_zone_that_gives_half_of_lambda_percent": 36, "superconducting_temperature_K": 0.16, "superconducting_temperature_at_other_mu_star_K": {"0.10": 0.41, "0.16": 0}, "superconducting_temperature_anisotropic_K": 0.17, "superconducting_temperature_by_mcmillans_formula_K": 0.18, "superconducting_temperature_by_allen_and_dynes_formula_K": 0.18, "superconducting_gap_meV": 0.024, "london_penetration_depth_nm": 62, "coherence_length_nm": 4400, "sommerfeld_coefficient_with_phonon_enhancement_mJ_per_K2_per_mol_of_formula_units": 4.7, "states_of_both_spins_at_fermi_level_per_eV_per_atom": 0.29, "plasma_energy_eV": 3.8, "root_mean_square_fermi_speed_1e6_m_per_s": 0.7, "coupling_weighted_logarithmic_mean_phonon_energy_meV": 13, "coupling_weighted_root_mean_square_phonon_energy_meV": 18, "lambda_times_mean_square_phonon_energy_meV2": 130, "phonon_energy_below_which_half_of_lambda_lies_meV": 11, "highest_phonon_energy_meV": 44}, "structure": {"cell": {"a": 3.805, "c": 29.564}, "sites": [["Hf", "6c", 0, 0, 0.3814], ["P", "3a", 0, 0, 0], ["Te", "6c", 0, 0, 0.2228]], "relaxed_in": "r²SCAN+rVV10", "starting_structure": "a calculated one, made by putting other elements into a structure from the Materials Project or the Crystallography Open Database and relaxing it with the learned potential PET-OMat"}, "ground_state": {"method": "r²SCAN+rVV10", "program": "dft", "energy_above_hull_meV_per_atom": 0, "magnetic_order": "none"}, "notes_on_the_results": {"notes": ["The values aren't for the structure given, but for the one to which it relaxes again in r²SCAN without dispersion forces, where its volume is 3.8% larger and its cell's proportions change by 2%.", "The anisotropic transition temperature is from equations that let the gap vary over the Fermi surface, and follow the density of states away from the Fermi level. At a quarter of that temperature, the middle 90% of the states at the Fermi level have gaps of 0.019 to 0.030 meV, a spread of 44% of their mean. With a transition under 1 K, that spread is unsure, and isn't among the values.", "With an eighth of the points on the mesh for the Fermi surface, λ comes out within 1%, and the transition within 0.1 K. The full mesh's density of states is within 3% of the converged one. The phonons' own mesh wasn't refined. At q = (0, 0, 1.5) and q = (0.5, 0, 0.5) in the reciprocal axes of the cell that is given, where a distortion would double the primitive cell, the phonons are merely interpolated, so an instability there could be missed."]}, "run_times": {"this_property": ["r²SCAN single point (5 atoms, 100 k-points): 3 s on 4 vCPUs (AMD EPYC 9R45).", "r²SCAN relaxation, 2 runs (5 atoms): 16 s (432 k-points, 6 steps) and 16 s (784 k-points, 2 steps) on 4 vCPUs.", "r²SCAN DFPT electron–phonon coupling with its ground state, Boltzmann resistivity and Eliashberg equations (5 atoms, 128 k-points, 16-point q-mesh, 3,456-point fine k- and q-mesh): 8.9 min on 16 vCPUs (Intel Xeon).", "Together these used 2.4 vCPU-hours."]}}